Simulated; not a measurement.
{"formula": "Hf2Co3Si4", "space_group": "Cmce", "property": "plasma frequency and Fermi velocity", "method": {"name": "r²SCAN", "program": "The DFT code and BoltzTraP2 26.3.1", "known_error": "In our tests on 28 metals, its plasma frequencies missed the measured ones by 13% in the median and were mostly too high, most of all in the magnets Fe and FeSn, at 1.7 and 2.6 times the measured."}, "notes": ["BoltzTraP2 interpolated the bands from 1112 irreducible k-points. The sums over the Fermi surface are at 300 K, without spin–orbit coupling. The plasma frequency is Drude's, unscreened. All electrons are taken to have one mean free path λ, which isn't calculated. Correlations that make electrons heavier are left out.", "The remaining notes are on the crystal's structure and ground state.", "r²SCAN puts the magnetic metals Cr, Fe and Co too low in energy beside many of their compounds, so one that has been made can seem unstable, most of all where that element is among its competing phases."], "values": {"plasma_frequency_eV": 2.94, "rms_fermi_velocity_1e5_m_per_s": 3.16, "resistivity_times_mean_free_path_1e-16_ohm_m2": 20.5, "lowest_plasma_frequency_eV": 2.32, "highest_plasma_frequency_eV": 3.83, "resistivity_times_mean_free_path_along_best_axis_1e-16_ohm_m2": 13.6, "resistivity_times_mean_free_path_along_worst_axis_1e-16_ohm_m2": 29.5}, "structure": {"cell": {"a": 5.142, "b": 13.562, "c": 6.727}, "sites": [["Hf", "8f", 0, 0.1056, 0.4003], ["Co", "4a", 0, 0, 0], ["Co", "8e", 0.25, 0.2686, 0.25], ["Si", "8e", 0.25, 0.4374, 0.25], ["Si", "8f", 0, 0.1801, 0.0196]], "relaxed_in": "r²SCAN", "starting_structure": "a calculated one from the Alexandria database"}, "ground_state": {"method": "r²SCAN", "program": "dft", "energy_above_hull_meV_per_atom": 4, "magnetic_order": "none"}, "notes_on_the_results": {"notes": ["The plasma frequency is 3.83 eV along c, 2.44 along b and 2.32 along a, with a root mean square of 2.94. On their own k-mesh, these sums have 0.43 states per eV and atom at the Fermi level.", "The resistivity times λ is 13.6 × 10⁻¹⁶ Ω m² along c, 25.7 along a and 29.5 along b, with a harmonic mean of 20.5."]}, "run_times": {"this_property": ["r²SCAN single point with band energies, 8 runs (18 atoms, 192 k-points): from 17 s (bands at 70 k-points) to 56 s (bands at 320 k-points) on 16 vCPUs, summing to 5.1 min.", "BoltzTraP2, band interpolation and Boltzmann transport, 4 runs (18 atoms): from 3 s (8 bands, 168 irreducible k-points) to 8 s (8 bands, 1,112 irreducible k-points) on 4 vCPUs (Intel Xeon), summing to 21 s.", "Together these used 84 vCPU-minutes."]}}